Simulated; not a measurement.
{"formula": "CH3CsN2O", "space_group": "P2_12_12_1", "property": "band gap under pressure", "method": {"name": "r²SCAN+rVV10, from cells of slightly less and more volume with the shape and atoms relaxed, at 0 K", "program": "dft", "known_error": "In our tests of r²SCAN on nine mostly stiff crystals without moments, the gap's dE/d ln V was on average 1.0 eV from the measured one and its dE/dP 7 meV per GPa, though a soft crystal's error per GPa can be many times that."}, "notes": ["The remaining notes are on the crystal's structure and ground state.", "The gap in r²SCAN+rVV10 is typically 20 to 30% too narrow, by our tests."], "values": {"gap_slope_with_pressure_meV_per_GPa": 153, "gap_slope_with_log_volume_eV": -3.49, "least_direct_gap_slope_with_log_volume_eV": -3.49, "hydrostatic_bulk_modulus_GPa": 22.8}, "structure": {"cell": {"a": 6.37, "b": 7.179, "c": 8.81}, "sites": [["Cs", "4a", 0.1526, 0.0761, 0.1279], ["C", "4a", 0.1911, 0.5842, 0.0489], ["O", "4a", 0.0406, 0.4682, 0.0627], ["N", "4a", 0.1762, 0.393, 0.6719], ["N", "4a", 0.2179, 0.6859, 0.9238], ["H", "4a", 0.0402, 0.3198, 0.6544], ["H", "4a", 0.1555, 0.229, 0.439], ["H", "4a", 0.181, 0.4929, 0.7549]], "relaxed_in": "r²SCAN+rVV10", "starting_structure": "a calculated one from the Materials Project"}, "ground_state": {"method": "r²SCAN+rVV10", "program": "dft", "energy_above_hull_meV_per_atom": 4, "band_gap_eV": 4.85, "magnetic_order": "none"}, "notes_on_the_results": {"notes": ["With 2% less and more volume (steps of 0.02 in ln V), and the shape and atoms relaxed, the pressure changes by +0.47 and −0.45 GPa, which is a bulk modulus of 22.8 GPa. Each 1% of volume changes a by 0.21%, b by 0.09% and c by 0.70%.", "The r²SCAN+rVV10 gap changes by +71 meV when squeezed and by −69 meV when stretched, so dE/d ln V is −3.49 eV and dE/dP is 152.9 meV per GPa.", "The gap stays direct, so the least direct gap has nearly the same slope."]}, "run_times": {"this_property": ["r²SCAN+rVV10 relaxation in a fixed cell, 8 runs (32 atoms, 96 k-points): from 19 s (2 steps) to 57 s (6 steps) on 16 vCPUs (AMD EPYC), summing to 4.7 min.", "r²SCAN+rVV10 single point with band energies, 3 runs (32 atoms, 24 k-points): from 12 s to 14 s (both of those: bands at 30 k-points) on 16 vCPUs (AMD EPYC), summing to 38 s.", "Together these used 85 vCPU-minutes."]}}